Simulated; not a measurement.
{"formula": "Nb6Mo5Cr", "space_group": "Immm", "property": "relaxed structure and formation energy", "method": {"name": "r²SCAN", "program": "dft", "known_error": "On magnetic metals in our tests, it missed measured formation enthalpies by 0.08 eV per atom and volumes by 2% on average. Its competing phases and elements may have used any of our builds. Put on one zero, their energies agreed within 0.13 meV per atom in nine of ten, but about one magnetic run in fifty ended in another state."}, "notes": ["A learned potential took the relaxation's first steps, and DFT finished it. No distortion of lower symmetry was looked for, except any that an order of spins or orbitals brings, so the crystal may be unstable against one.", "The hull is built from a list of measured and predicted phases of these elements, in the same method. Most of those were relaxed by a learned potential and then loosely by DFT, which in a few left the potential's cell as it was.", "In our tests the cohesive energies of 22 transition metals missed by 0.4 eV per atom on average, and a compound carries its elements' errors in proportion.", "The states at the Fermi level are averaged over about 0.1 eV.", "A label such as Nb1 counts that element's sites, in the structure's order.", "The formation energy is relative to bcc Nb, bcc Mo and antiferromagnetic bcc Cr.", "Our list of phases has no other structure of this formula, so none was compared.", "r²SCAN puts the magnetic metals Cr, Fe and Co too low in energy beside many of their compounds, so one that has been made can seem unstable, most of all where that element is among its competing phases. In our tests, the formation energies of CoSb, Co₂P, Zr₂Co, HfCo₂, FeGe, FeSi and Cr₃Si lay about 0.1 to 0.2 eV per atom above measured ones, but those of Pt's alloys with Cr or Fe (CrPt₃, FePt, FePt₃ and Fe₃Pt) lay about as far below.", "A non-collinear magnetic order, of which none was calculated, may be lower.", "r²SCAN can give a metal moments that are too large, or that the real one lacks, and can choose the wrong order."], "structure": {"cell": {"a": 4.532, "b": 6.425, "c": 13.658}, "sites": [["Nb", "4g", 0, 0.2468, 0], ["Nb", "8l", 0, 0.2514, 0.3323], ["Mo", "2b", 0, 0.5, 0.5], ["Mo", "4i", 0, 0, 0.1672], ["Mo", "4j", 0.5, 0, 0.337], ["Cr", "2c", 0.5, 0.5, 0]], "relaxed_in": "r²SCAN", "before_relaxation": {"source": "a calculated one from the Alexandria database", "space_group": "Immm", "cell": {"a": 4.56, "b": 6.424, "c": 13.626}, "sites": [["Nb", "4g", 0, 0.2533, 0], ["Nb", "8l", 0, 0.2483, 0.3349], ["Mo", "2b", 0, 0.5, 0.5], ["Mo", "4i", 0, 0, 0.1665], ["Mo", "4j", 0.5, 0, 0.3345], ["Cr", "2c", 0.5, 0.5, 0]]}}, "values": {"formation_energy_eV_per_atom": -0.075, "energy_above_hull_meV_per_atom": 40, "cohesive_energy_eV_per_atom": 5.93, "band_gap_eV": 0.0, "states_at_fermi_level_per_eV_per_atom": 0.61, "unenhanced_sommerfeld_coefficient_mJ_per_K2_per_mol_of_atoms": 1.45, "density_g_per_cm3": 9.1, "volume_Å3_per_atom": 16.57, "magnetic_order": "antiferromagnetic", "kind_of_order_is_decided_in_this_method": true, "net_moment_μB_per_formula_unit": 0.0, "dimensions_of_bonding": 3, "is_polar": false, "nearest_neighbours_Å": {"Nb–Mo": 2.76, "Nb–Cr": 2.79}, "neighbours": {"Nb1": "6 Mo (2 at 2.76, 2 at 2.77 and 2 at 2.78 Å), 2 Cr at 2.79 Å and 6 Nb (1 at 3.17, 4 at 3.22 and 1 at 3.25 Å)", "Nb2": "7 Mo at 2.77 to 2.81 Å, 1 Cr at 2.80 Å and 6 Nb (3 at 3.19, 2 at 3.22 and 1 at 3.23 Å)", "Mo1": "8 Nb (4 at 2.77 and 4 at 2.79 Å), 2 Cr at 3.21 Å and 4 Mo at 3.22 Å", "Mo2": "8 Nb (6 at 2.77 and 2 at 2.78 Å) and 6 Mo (2 at 3.21, 2 at 3.22 and 2 at 3.24 Å)", "Mo3": "8 Nb (2 at 2.76, 4 at 2.78 and 2 at 2.81 Å), 2 Cr at 3.18 Å and 4 Mo (2 at 3.21 and 2 at 3.24 Å)", "Cr": "8 Nb (4 at 2.79 and 4 at 2.80 Å) and 6 Mo (4 at 3.18 and 2 at 3.21 Å)"}, "lowest_mixture_of_other_formulas": [{"formula": "Nb5Mo4", "space_group": "P-3m1", "share_of_atoms": 0.75, "formation_energy_eV_per_atom": -0.125, "structure_is_by_analogy": true}, {"formula": "NbMo", "space_group": "Pm-3m", "share_of_atoms": 0.167, "formation_energy_eV_per_atom": -0.13, "structure_is_from": "OQMD"}, {"formula": "Cr", "share_of_atoms": 0.083}], "energy_above_that_mixture_meV_per_atom": 40}, "run_times": {"relaxation_and_ground_state": ["The learned potential PET-OMat, first guess at the structure, which DFT may not use (12 atoms): 7 s on 4 vCPUs (AMD EPYC).", "r²SCAN single point, 3 runs (12 atoms): from 11 s (160 k-points, light settings) to 24 s (160 k-points, spin-polarised, light settings) on 4 vCPUs (AMD EPYC), summing to 53 s.", "r²SCAN single point, 10 runs (spin-polarised): from 9 s (12 atoms, 240 k-points, light settings) to 68 s (24 atoms, 288 k-points) on 16 vCPUs (AMD EPYC), summing to 4.4 min.", "r²SCAN relaxation, 6 runs: from 10 s (12 atoms, 192 k-points, 6 steps) to 1.8 min (24 atoms, 288 k-points, spin-polarised, 4 steps) on 16 vCPUs (AMD EPYC), summing to 5.8 min.", "r²SCAN single point (24 atoms, 216 k-points, spin-polarised): 5.1 min on 32 vCPUs (AMD EPYC).", "r²SCAN relaxation (24 atoms, 216 k-points, spin-polarised, 6 steps): 12 min on 32 vCPUs (AMD EPYC).", "r²SCAN single point with band energies (24 atoms, 288 k-points, bands at 196 k-points, spin-polarised): 2.4 min on 16 vCPUs (AMD EPYC).", "Together these used 13 vCPU-hours."]}}